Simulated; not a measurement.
{"material": "monolayer PbI₂ on Sb(01-12)", "family": "contacts to monolayer semiconductors", "design": {"channel": "PbI2", "contact": "Sb", "face": "(01-12)"}, "system": "monolayer PbI₂ on Sb(01-12)", "channel": "PbI₂", "contact": "Sb", "contact_structure": "arsenic type", "contact_face": "(01-12)", "method": "One unstrained sheet on a slab of the contact, relaxed in r²SCAN+rVV10 by our DFT code, with 0.1 eV of Gaussian smearing, from a structure that the learned potential PET-MAD had chosen and relaxed. The Fermi level and the electrostatic potential are from r²SCAN+rVV10 single points in our DFT code. The work of separation is from r²SCAN+rVV10 single points on the whole and its two parts, in our DFT code. The free sheet's HSE06 band edges, from our DFT code, with spin–orbit shifts from HSE06 runs with and without the coupling in our DFT code, are placed by the electrostatic potential at the sheet's innermost atoms. The values are the cells' weighted mean. The check against measurements used spin–orbit shifts from r²SCAN+rVV10 in VASP, and wasn't repeated with the shifts that are used here.", "check_against_measurements": {"summary": "Against published spectra of 18 monolayers on clean conductors (such as those of Bruix et al.), hole barriers were 0.20 eV off (root mean square, and 0.64 at worst), and the change from one channel to another 0.13 eV off, while three monolayer transistors' electron barriers (Xing et al. and Liu et al.) were 0.16 to 0.63 eV under the calculated ones. The change from one contact to another is much less sure: in those spectra it was 0.23 eV off, no better than predicting no change (0.20), and in devices, mostly of thicker flakes that were calculated as one sheet, it was 0.34 eV off against 0.42, a gain that rests on one laboratory's series, with only 5 of 14 large calculated changes measured at half their size or more. One more measured contact gave no result, as its relaxation didn't settle. A later comparison, with one spectrum each of MoSSe, WSSe, PtTe₂, phosphorene, arsenene and PbI₂ (such as that of Sakano et al.), was worse: their hole barriers were 0.38 eV off (0.73 for phosphorene), and a change of channel 0.41 eV, against 0.73 for predicting none. Beyond those, only the dichalcogenides of Mo and W, PtSe₂, InSe and GaSe were compared. The other properties, the metallic compounds and most of the other contacts weren't.", "properties": {"electron barrier": {"bar": "missed, with an error of 0.23 eV in a change of contact in spectra, against 0.20 for predicting no change, though it met the bar in devices and, over all the spectra, for a change of channel", "least_change_taken_as_resolved": "0.45 eV"}, "hole barrier": {"bar": "missed, with an error of 0.23 eV in a change of contact in spectra, against 0.20 for predicting no change, though it met the bar in devices and, over all the spectra, for a change of channel", "least_change_taken_as_resolved": "0.45 eV"}}, "failed": {"a barrier's change between two contacts, against spectra": "an error in a change of 0.23 eV, against a bar of 0.40 and 0.20 for predicting no change, though it beat that against devices"}}, "limits": "This is an ideal, clean and static contact to an undoped sheet, unlike a metal that is evaporated straight onto one. The free sheet's edges are moved rigidly, which leaves out the contact's screening of the gap and the mixing of their states. Barriers read from transistors can be far lower. Only pure Fe, Co and Ni have spin, and no charge density wave is looked for, though a contact's free top layer can relax into one. The sheet can shift one thin slab's work function by up to about 0.3 eV.", "caution": "Some of these results are doubtful; see the notes after them.", "definitions": "The electron barrier is the sheet's conduction edge less the Fermi level, and the hole barrier the Fermi level less its valence edge. The spacing is between the two facing planes of atoms. The work of separation parts the two without letting either relax.", "free_sheet": {"structure": "1T", "lattice_A": [4.556, 4.556], "ionisation_energy_eV": 6.732, "electron_affinity_eV": 4.278}, "values": {"electron_barrier_eV": -0.143, "hole_barrier_eV": 2.597, "work_function_of_slab_underside_eV": 4.184, "vacuum_level_change_on_adding_sheet_eV": -0.059, "rigid_work_of_separation_J_per_m2": 0.226, "spacing_between_outer_planes_A": 3.611}, "cells": [{"contact_thickness": "8 planes", "contact_strains": [0.0293, -0.0285], "area_A2": 215.69, "weight": 0.5, "values": {"electron_barrier_eV": -0.23, "hole_barrier_eV": 2.684, "work_function_of_slab_underside_eV": 4.07, "vacuum_level_change_on_adding_sheet_eV": -0.034, "rigid_work_of_separation_J_per_m2": 0.22, "spacing_between_outer_planes_A": 3.57}, "largest_force_eV_per_A": 0.025, "structure_from_learned_potential": {"cell_A": [[-13.667, 0.0, 0.0], [4.556, -15.782, 0.0], [0.0, 0.0, 30.533]], "symbols": ["I", "Pb", "I", "I", "Pb", "I", "I", "Pb", "I", "I", "Pb", "I", "I", "Pb", "I", "I", "Pb", "I", "I", "Pb", "I", "I", "Pb", "I", "I", "Pb", "I", "I", "Pb", "I", "I", "Pb", "I", "I", "Pb", "I", "Sb", "Sb", "Sb", "Sb", "Sb", "Sb", "Sb", "Sb", "Sb", "Sb", "Sb", "Sb", "Sb", "Sb", "Sb", "Sb", "Sb", "Sb", "Sb", "Sb", "Sb", "Sb", "Sb", "Sb", "Sb", "Sb", "Sb", "Sb", "Sb", "Sb", "Sb", "Sb", "Sb", "Sb", "Sb", "Sb", "Sb", "Sb", "Sb", "Sb", "Sb", "Sb", "Sb", "Sb", "Sb", "Sb", "Sb", "Sb", "Sb", "Sb", "Sb", "Sb", "Sb", "Sb", "Sb", "Sb", "Sb", "Sb", "Sb", "Sb", "Sb", "Sb", "Sb", "Sb", "Sb", "Sb", "Sb", "Sb", "Sb", "Sb", "Sb", "Sb", "Sb", "Sb", "Sb", "Sb", "Sb", "Sb", "Sb", "Sb", "Sb", "Sb", "Sb", "Sb", "Sb", "Sb", "Sb", "Sb"], "positions_A": [[-16.176, -20.38, 23.528], [-16.181, -17.757, 21.651], [-13.88, -19.082, 19.754], [-18.437, -16.431, 23.527], [-18.458, -13.797, 21.644], [-16.176, -15.118, 19.755], [-20.728, -12.497, 23.533], [-20.728, -9.866, 21.655], [-18.469, -11.188, 19.724], [-11.596, -20.372, 23.527], [-11.602, -17.74, 21.65], [-9.327, -19.046, 19.744], [-13.895, -16.44, 23.519], [-13.885, -13.808, 21.643], [-11.597, -15.114, 19.725], [-16.164, -12.484, 23.509], [-16.181, -9.854, 21.633], [-13.875, -11.182, 19.75], [-18.443, -8.556, 23.529], [-18.438, -5.912, 21.665], [-16.171, -7.206, 19.74], [-7.063, -20.379, 23.53], [-7.055, -17.744, 21.646], [-4.798, -19.072, 19.728], [-9.329, -16.422, 23.526], [-9.331, -13.8, 21.64], [-7.052, -15.144, 19.731], [-11.606, -12.493, 23.52], [-11.614, -9.853, 21.647], [-9.348, -11.152, 19.733], [-13.908, -8.539, 23.513], [-13.887, -5.907, 21.637], [-11.603, -7.24, 19.722], [-9.334, -8.541, 23.531], [-9.353, -5.914, 21.654], [-7.053, -7.24, 19.77], [1.754, -9.887, 16.13], [0.507, -14.184, 16.128], [0.095, 0.162, 16.125], [-1.143, -4.133, 16.109], [-2.38, -8.45, 16.108], [-3.625, -12.763, 16.123], [-5.288, -2.693, 16.099], [-6.532, -6.996, 16.094], [-7.767, -11.317, 16.116], [-9.424, -1.272, 16.128], [-10.669, -5.574, 16.118], [-12.116, -2.373, 16.136], [0.303, -6.67, 16.131], [-9.215, -8.112, 16.134], [3.209, -12.422, 16.125], [-2.593, -0.943, 16.13], [-3.836, -5.233, 16.136], [-0.936, -10.989, 16.105], [-2.176, -15.302, 16.102], [-7.969, -3.811, 16.125], [-5.081, -9.533, 16.126], [-6.321, -13.855, 16.119], [3.161, -12.723, 13.266], [-2.637, -1.246, 13.266], [-12.163, -2.68, 13.266], [0.262, -6.984, 13.266], [-0.981, -11.288, 13.266], [-2.223, -15.592, 13.266], [-3.88, -5.55, 13.266], [-5.122, -9.854, 13.266], [-6.365, -14.158, 13.266], [-8.022, -4.115, 13.266], [-9.264, -8.419, 13.266], [-10.627, -5.249, 13.25], [1.798, -9.553, 13.25], [-7.728, -10.988, 13.25], [-8.97, -15.292, 13.25], [-1.101, -3.815, 13.25], [-2.344, -8.119, 13.25], [0.555, -13.857, 13.25], [-5.243, -2.38, 13.25], [-6.485, -6.684, 13.25], [-3.586, -12.423, 13.25], [-9.384, -0.945, 13.25], [-9.002, -15.403, 9.859], [-1.133, -3.926, 9.859], [-10.659, -5.36, 9.859], [1.766, -9.664, 9.859], [0.523, -13.969, 9.859], [-5.275, -2.491, 9.859], [-2.376, -8.23, 9.859], [-3.618, -12.534, 9.859], [-9.416, -1.056, 9.859], [-6.517, -6.795, 9.859], [-7.76, -11.099, 9.859], [-9.123, -7.93, 9.865], [3.302, -12.234, 9.865], [-6.224, -13.668, 9.865], [-12.022, -2.191, 9.865], [0.403, -6.495, 9.865], [-0.84, -10.799, 9.865], [-2.496, -0.756, 9.865], [-3.739, -5.06, 9.865], [-4.981, -9.364, 9.865], [-2.082, -15.103, 9.865], [-7.88, -3.626, 9.865], [-12.054, -2.302, 7.013], [0.371, -6.606, 7.013], [-9.155, -8.041, 7.013], [3.27, -12.345, 7.013], [-2.528, -0.867, 7.013], [-3.771, -5.171, 7.013], [-0.872, -10.91, 7.013], [-2.114, -15.214, 7.013], [-7.912, -3.737, 7.013], [-5.013, -9.475, 7.013], [-6.256, -13.78, 7.013], [-7.618, -10.61, 7.0], [-8.861, -14.914, 7.0], [-9.275, -0.567, 7.0], [-10.518, -4.871, 7.0], [1.907, -9.175, 7.0], [0.665, -13.479, 7.0], [-0.992, -3.436, 7.0], [-2.234, -7.74, 7.0], [-3.477, -12.044, 7.0], [-5.134, -2.002, 7.0], [-6.376, -6.306, 7.0]]}, "structure_after_dft": {"cell_A": [[-13.667, 0.0, 0.0], [4.556, -15.782, 0.0], [0.0, 0.0, 30.533]], "symbols": ["I", "Pb", "I", "I", "Pb", "I", "I", "Pb", "I", "I", "Pb", "I", "I", "Pb", "I", "I", "Pb", "I", "I", "Pb", "I", "I", "Pb", "I", "I", "Pb", "I", "I", "Pb", "I", "I", "Pb", "I", "I", "Pb", "I", "Sb", "Sb", "Sb", "Sb", "Sb", "Sb", "Sb", "Sb", "Sb", "Sb", "Sb", "Sb", "Sb", "Sb", "Sb", "Sb", "Sb", "Sb", "Sb", "Sb", "Sb", "Sb", "Sb", "Sb", "Sb", "Sb", "Sb", "Sb", "Sb", "Sb", "Sb", "Sb", "Sb", "Sb", "Sb", "Sb", "Sb", "Sb", "Sb", "Sb", "Sb", "Sb", "Sb", "Sb", "Sb", "Sb", "Sb", "Sb", "Sb", "Sb", "Sb", "Sb", "Sb", "Sb", "Sb", "Sb", "Sb", "Sb", "Sb", "Sb", "Sb", "Sb", "Sb", "Sb", "Sb", "Sb", "Sb", "Sb", "Sb", "Sb", "Sb", "Sb", "Sb", "Sb", "Sb", "Sb", "Sb", "Sb", "Sb", "Sb", "Sb", "Sb", "Sb", "Sb", "Sb", "Sb", "Sb", "Sb"], "positions_A": [[-16.237, -20.336, 23.662], [-16.161, -17.768, 21.687], [-13.823, -19.154, 19.912], [-18.375, -16.359, 23.555], [-18.429, -13.792, 21.596], [-16.159, -15.185, 19.724], [-20.693, -12.559, 23.547], [-20.764, -9.872, 21.748], [-18.532, -11.102, 19.753], [-11.578, -20.354, 23.686], [-11.566, -17.75, 21.756], [-9.266, -19.028, 19.854], [-13.889, -16.405, 23.549], [-13.88, -13.823, 21.592], [-11.562, -15.192, 19.767], [-16.131, -12.484, 23.482], [-16.204, -9.842, 21.636], [-13.924, -11.165, 19.739], [-18.451, -8.643, 23.637], [-18.448, -5.914, 21.875], [-16.219, -7.105, 19.87], [-7.082, -20.324, 23.647], [-7.009, -17.732, 21.712], [-4.77, -19.127, 19.81], [-9.278, -16.389, 23.587], [-9.314, -13.814, 21.636], [-7.016, -15.141, 19.742], [-11.616, -12.546, 23.515], [-11.661, -9.863, 21.69], [-9.392, -11.132, 19.804], [-13.96, -8.55, 23.576], [-13.892, -5.89, 21.749], [-11.643, -7.226, 19.827], [-9.412, -8.582, 23.627], [-9.378, -5.916, 21.777], [-7.072, -7.204, 19.952], [1.769, -9.888, 16.254], [0.51, -14.18, 16.247], [0.1, 0.16, 16.25], [-1.146, -4.152, 16.236], [-2.371, -8.471, 16.238], [-3.616, -12.762, 16.251], [-5.293, -2.691, 16.227], [-6.513, -7.012, 16.224], [-7.747, -11.325, 16.243], [-9.427, -1.264, 16.255], [-10.664, -5.573, 16.25], [-12.101, -2.326, 15.948], [0.326, -6.634, 15.944], [-9.2, -8.062, 15.946], [3.234, -12.373, 15.942], [-2.574, -0.888, 15.941], [-3.824, -5.188, 15.942], [-0.906, -10.951, 15.925], [-2.157, -15.247, 15.921], [-7.965, -3.754, 15.938], [-5.054, -9.506, 15.936], [-6.293, -13.814, 15.938], [3.161, -12.723, 13.08], [-2.637, -1.246, 13.08], [-12.163, -2.68, 13.08], [0.262, -6.984, 13.08], [-0.981, -11.288, 13.08], [-2.223, -15.592, 13.08], [-3.88, -5.55, 13.08], [-5.122, -9.854, 13.08], [-6.365, -14.158, 13.08], [-8.022, -4.115, 13.08], [-9.264, -8.419, 13.08], [-10.627, -5.249, 13.354], [1.798, -9.553, 13.354], [-7.728, -10.988, 13.354], [-8.97, -15.292, 13.354], [-1.101, -3.815, 13.354], [-2.344, -8.119, 13.354], [0.555, -13.857, 13.354], [-5.243, -2.38, 13.354], [-6.485, -6.684, 13.354], [-3.586, -12.423, 13.354], [-9.384, -0.945, 13.354], [-9.002, -15.403, 10.004], [-1.133, -3.926, 10.004], [-10.659, -5.36, 10.004], [1.766, -9.664, 10.004], [0.523, -13.969, 10.004], [-5.275, -2.491, 10.004], [-2.376, -8.23, 10.004], [-3.618, -12.534, 10.004], [-9.416, -1.056, 10.004], [-6.517, -6.795, 10.004], [-7.76, -11.099, 10.004], [-9.123, -7.93, 9.705], [3.302, -12.234, 9.705], [-6.224, -13.668, 9.705], [-12.022, -2.191, 9.705], [0.403, -6.495, 9.705], [-0.84, -10.799, 9.705], [-2.496, -0.756, 9.705], [-3.739, -5.06, 9.705], [-4.981, -9.364, 9.705], [-2.082, -15.103, 9.705], [-7.88, -3.626, 9.705], [-12.054, -2.302, 6.822], [0.371, -6.606, 6.822], [-9.155, -8.041, 6.822], [3.27, -12.345, 6.822], [-2.528, -0.867, 6.822], [-3.771, -5.171, 6.822], [-0.872, -10.91, 6.822], [-2.114, -15.214, 6.822], [-7.912, -3.737, 6.822], [-5.013, -9.475, 6.822], [-6.256, -13.78, 6.822], [-7.618, -10.61, 7.144], [-8.861, -14.914, 7.144], [-9.275, -0.567, 7.144], [-10.518, -4.871, 7.144], [1.907, -9.175, 7.144], [0.665, -13.479, 7.144], [-0.992, -3.436, 7.144], [-2.234, -7.74, 7.144], [-3.477, -12.044, 7.144], [-5.134, -2.002, 7.144], [-6.376, -6.306, 7.144]]}}, {"contact_thickness": "10 planes", "contact_strains": [0.0293, -0.0285], "area_A2": 215.69, "weight": 0.5, "values": {"electron_barrier_eV": -0.057, "hole_barrier_eV": 2.511, "work_function_of_slab_underside_eV": 4.298, "vacuum_level_change_on_adding_sheet_eV": -0.085, "rigid_work_of_separation_J_per_m2": 0.232, "spacing_between_outer_planes_A": 3.653}, "largest_force_eV_per_A": 0.018, "structure_from_learned_potential": {"cell_A": [[-13.667, 0.0, 0.0], [4.556, -15.782, 0.0], [0.0, 0.0, 33.636]], "symbols": ["I", "Pb", "I", "I", "Pb", "I", "I", "Pb", "I", "I", "Pb", "I", "I", "Pb", "I", "I", "Pb", "I", "I", "Pb", "I", "I", "Pb", "I", "I", "Pb", "I", "I", "Pb", "I", "I", "Pb", "I", "I", "Pb", "I", "Sb", "Sb", "Sb", "Sb", "Sb", "Sb", "Sb", "Sb", "Sb", "Sb", "Sb", "Sb", "Sb", "Sb", "Sb", "Sb", "Sb", "Sb", "Sb", "Sb", "Sb", "Sb", "Sb", "Sb", "Sb", "Sb", "Sb", "Sb", "Sb", "Sb", "Sb", "Sb", "Sb", "Sb", "Sb", "Sb", "Sb", "Sb", "Sb", "Sb", "Sb", "Sb", "Sb", "Sb", "Sb", "Sb", "Sb", "Sb", "Sb", "Sb", "Sb", "Sb", "Sb", "Sb", "Sb", "Sb", "Sb", "Sb", "Sb", "Sb", "Sb", "Sb", "Sb", "Sb", "Sb", "Sb", "Sb", "Sb", "Sb", "Sb", "Sb", "Sb", "Sb", "Sb", "Sb", "Sb", "Sb", "Sb", "Sb", "Sb", "Sb", "Sb", "Sb", "Sb", "Sb", "Sb", "Sb", "Sb", "Sb", "Sb", "Sb", "Sb", "Sb", "Sb", "Sb", "Sb", "Sb", "Sb", "Sb", "Sb", "Sb", "Sb", "Sb", "Sb", "Sb", "Sb", "Sb", "Sb", "Sb", "Sb"], "positions_A": [[-13.479, -17.876, 26.609], [-13.506, -15.246, 24.719], [-11.214, -16.58, 22.853], [-15.769, -13.952, 26.625], [-15.76, -11.312, 24.763], [-13.496, -12.607, 22.819], [-18.047, -10.005, 26.636], [-18.062, -7.375, 24.76], [-15.757, -8.685, 22.873], [-8.93, -17.9, 26.621], [-8.932, -15.258, 24.744], [-6.661, -16.556, 22.831], [-11.229, -13.933, 26.604], [-11.218, -11.305, 24.728], [-8.922, -12.652, 22.837], [-13.474, -9.994, 26.629], [-13.471, -7.354, 24.755], [-11.207, -8.649, 22.832], [-15.772, -6.057, 26.624], [-15.766, -3.43, 24.745], [-13.46, -4.735, 22.842], [-4.372, -17.881, 26.63], [-4.383, -15.257, 24.741], [-2.114, -16.595, 22.823], [-6.655, -13.955, 26.634], [-6.674, -11.314, 24.763], [-4.389, -12.608, 22.866], [-8.954, -9.994, 26.629], [-8.936, -7.363, 24.743], [-6.669, -8.709, 22.842], [-11.198, -6.035, 26.632], [-11.201, -3.413, 24.74], [-8.918, -4.746, 22.835], [-6.655, -6.05, 26.634], [-6.662, -3.419, 24.747], [-4.388, -4.756, 22.85], [1.768, -9.894, 19.217], [0.531, -14.21, 19.235], [0.115, 0.15, 19.248], [-1.14, -4.148, 19.227], [-2.377, -8.445, 19.187], [-3.614, -12.759, 19.196], [-5.273, -2.719, 19.237], [-6.516, -7.012, 19.234], [-7.756, -11.319, 19.23], [-9.407, -1.296, 19.235], [-10.664, -5.591, 19.241], [-12.114, -2.36, 19.18], [0.307, -6.661, 19.195], [-9.213, -8.089, 19.195], [3.205, -12.397, 19.181], [-2.584, -0.931, 19.157], [-3.83, -5.231, 19.161], [-0.935, -10.959, 19.19], [-2.177, -15.265, 19.178], [-7.97, -3.796, 19.177], [-5.073, -9.527, 19.191], [-6.322, -13.828, 19.192], [3.161, -12.723, 16.259], [-2.637, -1.246, 16.259], [-12.163, -2.68, 16.259], [0.262, -6.984, 16.259], [-0.981, -11.288, 16.259], [-2.223, -15.592, 16.259], [-3.88, -5.55, 16.259], [-5.122, -9.854, 16.259], [-6.365, -14.158, 16.259], [-8.022, -4.115, 16.259], [-9.264, -8.419, 16.259], [-10.627, -5.249, 16.27], [1.798, -9.553, 16.27], [-7.728, -10.988, 16.27], [-8.97, -15.292, 16.27], [-1.101, -3.815, 16.27], [-2.344, -8.119, 16.27], [0.555, -13.857, 16.27], [-5.243, -2.38, 16.27], [-6.485, -6.684, 16.27], [-3.586, -12.423, 16.27], [-9.384, -0.945, 16.27], [-9.002, -15.403, 13.137], [-1.133, -3.926, 13.137], [-10.659, -5.36, 13.137], [1.766, -9.664, 13.137], [0.523, -13.969, 13.137], [-5.275, -2.491, 13.137], [-2.376, -8.23, 13.137], [-3.618, -12.534, 13.137], [-9.416, -1.056, 13.137], [-6.517, -6.795, 13.137], [-7.76, -11.099, 13.137], [-9.123, -7.93, 13.09], [3.302, -12.234, 13.09], [-6.224, -13.668, 13.09], [-12.022, -2.191, 13.09], [0.403, -6.495, 13.09], [-0.84, -10.799, 13.09], [-2.496, -0.756, 13.09], [-3.739, -5.06, 13.09], [-4.981, -9.364, 13.09], [-2.082, -15.103, 13.09], [-7.88, -3.626, 13.09], [-12.054, -2.302, 9.955], [0.371, -6.606, 9.955], [-9.155, -8.041, 9.955], [3.27, -12.345, 9.955], [-2.528, -0.867, 9.955], [-3.771, -5.171, 9.955], [-0.872, -10.91, 9.955], [-2.114, -15.214, 9.955], [-7.912, -3.737, 9.955], [-5.013, -9.475, 9.955], [-6.256, -13.78, 9.955], [-7.618, -10.61, 9.954], [-8.861, -14.914, 9.954], [-9.275, -0.567, 9.954], [-10.518, -4.871, 9.954], [1.907, -9.175, 9.954], [0.665, -13.479, 9.954], [-0.992, -3.436, 9.954], [-2.234, -7.74, 9.954], [-3.477, -12.044, 9.954], [-5.134, -2.002, 9.954], [-6.376, -6.306, 9.954], [-10.55, -4.982, 7.031], [1.875, -9.286, 7.031], [-7.651, -10.721, 7.031], [-8.893, -15.025, 7.031], [-1.024, -3.548, 7.031], [-2.267, -7.852, 7.031], [0.632, -13.59, 7.031], [-5.166, -2.113, 7.031], [-6.408, -6.417, 7.031], [-3.509, -12.156, 7.031], [-9.307, -0.678, 7.031], [-6.114, -13.29, 7.0], [-11.913, -1.813, 7.0], [-7.771, -3.247, 7.0], [-9.014, -7.551, 7.0], [3.411, -11.855, 7.0], [-2.387, -0.378, 7.0], [0.512, -6.117, 7.0], [-0.73, -10.421, 7.0], [-1.973, -14.725, 7.0], [-3.629, -4.682, 7.0], [-4.872, -8.986, 7.0]]}, "structure_after_dft": {"cell_A": [[-13.667, 0.0, 0.0], [4.556, -15.782, 0.0], [0.0, 0.0, 33.636]], "symbols": ["I", "Pb", "I", "I", "Pb", "I", "I", "Pb", "I", "I", "Pb", "I", "I", "Pb", "I", "I", "Pb", "I", "I", "Pb", "I", "I", "Pb", "I", "I", "Pb", "I", "I", "Pb", "I", "I", "Pb", "I", "I", "Pb", "I", "Sb", "Sb", "Sb", "Sb", "Sb", "Sb", "Sb", "Sb", "Sb", "Sb", "Sb", "Sb", "Sb", "Sb", "Sb", "Sb", "Sb", "Sb", "Sb", "Sb", "Sb", "Sb", "Sb", "Sb", "Sb", "Sb", "Sb", "Sb", "Sb", "Sb", "Sb", "Sb", "Sb", "Sb", "Sb", "Sb", "Sb", "Sb", "Sb", "Sb", "Sb", "Sb", "Sb", "Sb", "Sb", "Sb", "Sb", "Sb", "Sb", "Sb", "Sb", "Sb", "Sb", "Sb", "Sb", "Sb", "Sb", "Sb", "Sb", "Sb", "Sb", "Sb", "Sb", "Sb", "Sb", "Sb", "Sb", "Sb", "Sb", "Sb", "Sb", "Sb", "Sb", "Sb", "Sb", "Sb", "Sb", "Sb", "Sb", "Sb", "Sb", "Sb", "Sb", "Sb", "Sb", "Sb", "Sb", "Sb", "Sb", "Sb", "Sb", "Sb", "Sb", "Sb", "Sb", "Sb", "Sb", "Sb", "Sb", "Sb", "Sb", "Sb", "Sb", "Sb", "Sb", "Sb", "Sb", "Sb", "Sb", "Sb"], "positions_A": [[-13.478, -17.875, 26.612], [-13.505, -15.255, 24.713], [-11.198, -16.577, 22.865], [-15.765, -13.964, 26.632], [-15.761, -11.308, 24.784], [-13.518, -12.602, 22.835], [-18.054, -9.994, 26.664], [-18.057, -7.38, 24.76], [-15.741, -8.686, 22.895], [-8.928, -17.922, 26.63], [-8.935, -15.261, 24.772], [-6.68, -16.534, 22.842], [-11.251, -13.921, 26.612], [-11.217, -11.307, 24.715], [-8.917, -12.66, 22.864], [-13.46, -9.992, 26.64], [-13.464, -7.354, 24.762], [-11.198, -8.645, 22.838], [-15.773, -6.059, 26.632], [-15.764, -3.432, 24.743], [-13.465, -4.738, 22.846], [-4.378, -17.877, 26.628], [-4.387, -15.257, 24.738], [-2.122, -16.598, 22.828], [-6.65, -13.966, 26.661], [-6.672, -11.318, 24.788], [-4.395, -12.589, 22.893], [-8.977, -9.991, 26.642], [-8.93, -7.367, 24.742], [-6.668, -8.724, 22.86], [-11.187, -6.018, 26.634], [-11.201, -3.413, 24.722], [-8.918, -4.746, 22.836], [-6.649, -6.054, 26.642], [-6.662, -3.423, 24.743], [-4.395, -4.752, 22.862], [1.742, -9.903, 19.194], [0.511, -14.214, 19.203], [0.095, 0.137, 19.218], [-1.157, -4.16, 19.203], [-2.402, -8.458, 19.169], [-3.633, -12.77, 19.176], [-5.293, -2.728, 19.22], [-6.543, -7.021, 19.212], [-7.777, -11.331, 19.207], [-9.428, -1.298, 19.214], [-10.683, -5.596, 19.216], [-12.094, -2.348, 19.144], [0.327, -6.648, 19.152], [-9.202, -8.078, 19.153], [3.221, -12.385, 19.141], [-2.57, -0.918, 19.113], [-3.813, -5.217, 19.121], [-0.921, -10.946, 19.152], [-2.157, -15.256, 19.129], [-7.951, -3.78, 19.132], [-5.062, -9.511, 19.148], [-6.303, -13.818, 19.149], [3.161, -12.723, 16.237], [-2.637, -1.246, 16.237], [-12.163, -2.68, 16.237], [0.262, -6.984, 16.237], [-0.981, -11.288, 16.237], [-2.223, -15.592, 16.237], [-3.88, -5.55, 16.237], [-5.122, -9.854, 16.237], [-6.365, -14.158, 16.237], [-8.022, -4.115, 16.237], [-9.264, -8.419, 16.237], [-10.627, -5.249, 16.264], [1.798, -9.553, 16.264], [-7.728, -10.988, 16.264], [-8.97, -15.292, 16.264], [-1.101, -3.815, 16.264], [-2.344, -8.119, 16.264], [0.555, -13.857, 16.264], [-5.243, -2.38, 16.264], [-6.485, -6.684, 16.264], [-3.586, -12.423, 16.264], [-9.384, -0.945, 16.264], [-9.002, -15.403, 13.142], [-1.133, -3.926, 13.142], [-10.659, -5.36, 13.142], [1.766, -9.664, 13.142], [0.523, -13.969, 13.142], [-5.275, -2.491, 13.142], [-2.376, -8.23, 13.142], [-3.618, -12.534, 13.142], [-9.416, -1.056, 13.142], [-6.517, -6.795, 13.142], [-7.76, -11.099, 13.142], [-9.123, -7.93, 13.061], [3.302, -12.234, 13.061], [-6.224, -13.668, 13.061], [-12.022, -2.191, 13.061], [0.403, -6.495, 13.061], [-0.84, -10.799, 13.061], [-2.496, -0.756, 13.061], [-3.739, -5.06, 13.061], [-4.981, -9.364, 13.061], [-2.082, -15.103, 13.061], [-7.88, -3.626, 13.061], [-12.054, -2.302, 9.948], [0.371, -6.606, 9.948], [-9.155, -8.041, 9.948], [3.27, -12.345, 9.948], [-2.528, -0.867, 9.948], [-3.771, -5.171, 9.948], [-0.872, -10.91, 9.948], [-2.114, -15.214, 9.948], [-7.912, -3.737, 9.948], [-5.013, -9.475, 9.948], [-6.256, -13.78, 9.948], [-7.618, -10.61, 9.973], [-8.861, -14.914, 9.973], [-9.275, -0.567, 9.973], [-10.518, -4.871, 9.973], [1.907, -9.175, 9.973], [0.665, -13.479, 9.973], [-0.992, -3.436, 9.973], [-2.234, -7.74, 9.973], [-3.477, -12.044, 9.973], [-5.134, -2.002, 9.973], [-6.376, -6.306, 9.973], [-10.55, -4.982, 7.072], [1.875, -9.286, 7.072], [-7.651, -10.721, 7.072], [-8.893, -15.025, 7.072], [-1.024, -3.548, 7.072], [-2.267, -7.852, 7.072], [0.632, -13.59, 7.072], [-5.166, -2.113, 7.072], [-6.408, -6.417, 7.072], [-3.509, -12.156, 7.072], [-9.307, -0.678, 7.072], [-6.114, -13.29, 7.008], [-11.913, -1.813, 7.008], [-7.771, -3.247, 7.008], [-9.014, -7.551, 7.008], [3.411, -11.855, 7.008], [-2.387, -0.378, 7.008], [0.512, -6.117, 7.008], [-0.73, -10.421, 7.008], [-1.973, -14.725, 7.008], [-3.629, -4.682, 7.008], [-4.872, -8.986, 7.008]]}}], "notes_on_the_results": {"notes": ["in the first cell, the slab no longer has its crystal's structure, since two of its planes that were built 0.21 Å apart have changed places, and lie 0.32 Å apart", "in the second cell, the slab no longer has its crystal's structure, since two of its planes that were built 0.21 Å apart are now nearly level (0.03 Å apart)", "a negative electron barrier means that there is none, and its size is overstated, by up to 0.62 eV, since in the slab's own method, which has no spin–orbit coupling, that band begins to fill so much later"]}, "run_times": ["starting structure from the learned potential PET-MAD, 2 runs (124 to 146 atoms): 28 to 41 s each on 16 vCPUs (AMD EPYC, Intel Xeon).", "r²SCAN+rVV10 relaxation in our DFT code, 2 runs (124 to 146 atoms): 1,995 to 4,483 s each on 60 vCPUs (AMD EPYC, Intel Xeon).", "r²SCAN+rVV10 single point in our DFT code, 2 runs (124 to 146 atoms): 288 to 481 s each on 60 vCPUs (AMD EPYC, Intel Xeon).", "r²SCAN+rVV10 single points on the whole and its two parts in our DFT code (124 atoms): 956 s on 60 vCPUs (AMD EPYC).", "r²SCAN+rVV10 single points on the whole and its two parts in our DFT code (146 atoms): 334 s on 60 vCPUs (AMD EPYC).", "HSE06 run on the free sheet of PbI₂ for its spin–orbit shifts, without the coupling, started from r²SCAN, in our DFT code (3 atoms): 760 s on 16 vCPUs (Intel Xeon).", "HSE06 run on the free sheet of PbI₂ for its spin–orbit shifts, with the coupling, started from r²SCAN, in our DFT code (3 atoms): 3,174 s on 16 vCPUs (Intel Xeon)."]}